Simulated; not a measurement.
{"formula": "YAlTe3", "space_group": "Ama2", "property": "Raman spectrum", "method": {"name": "harmonic modes at Γ, from force constants by displacements in r²SCAN+rVV10, and Born charges and Raman tensors by perturbation theory in r²SCAN, with Placzek's formula for a powder's areas at 532 nm and 300 K, off resonance", "program": "The DFT code, with our own scripts for the modes, their symmetries and their areas", "known_error": "In our tests on 40 insulators, half of 110 measured Raman lines were met within 1.4%, and nine in ten within 7%; the line of largest area was the one that is measured strongest in 8 of 10 crystals (whose spectra we took from memory), and no efficiency was set against a measured one."}, "notes": ["Strongest means of largest area. Widths aren't calculated, and a narrow line may stand taller.", "Only a few kinds of bond are examined in naming a mode's motion, so it may also stretch others.", "Stability away from Γ wasn't calculated.", "The values leave out spin–orbit coupling.", "The remaining notes are on the crystal's structure and ground state.", "The gap in r²SCAN+rVV10 is typically 20 to 30% too narrow, by our tests.", "With spin–orbit coupling a gap in r²SCAN+rVV10 is usually too narrow, so it needn't be nearer the real one than the gap without."], "caution": "Some of these results are doubtful; see the notes after them.", "values": {"lines_allowed_by_symmetry": 27, "strongest_line_cm-1": 82, "strongest_line_percent_of_area": 22, "strongest_line_efficiency_1e-9_per_cm_per_sr": 1700, "total_efficiency_1e-9_per_cm_per_sr": 7700, "lines": [{"frequency_cm-1": 26, "symmetry": "A2", "area_percent_of_strongest": null, "kinetic_energy_and_motion": "Te 75%, Y 22%"}, {"frequency_cm-1": 34, "symmetry": "B2", "area_percent_of_strongest": null, "kinetic_energy_and_motion": "Te 83%"}, {"frequency_cm-1": 50, "symmetry": "A1", "area_percent_of_strongest": null, "kinetic_energy_and_motion": "Te 90%"}, {"frequency_cm-1": 53, "symmetry": "A1", "area_percent_of_strongest": 62, "kinetic_energy_and_motion": "Te 88%"}, {"frequency_cm-1": 58, "symmetry": "B2", "area_percent_of_strongest": 8, "kinetic_energy_and_motion": "Te 85%"}, {"frequency_cm-1": 60, "symmetry": "B1", "area_percent_of_strongest": 10, "kinetic_energy_and_motion": "Te 81%"}, {"frequency_cm-1": 62, "symmetry": "A2", "area_percent_of_strongest": 41, "kinetic_energy_and_motion": "Te 81%"}, {"frequency_cm-1": 73, "symmetry": "B2", "area_percent_of_strongest": 2, "kinetic_energy_and_motion": "Te 87%"}, {"frequency_cm-1": 82, "symmetry": "A1", "area_percent_of_strongest": 100, "kinetic_energy_and_motion": "Te 65%, Y 33%"}, {"frequency_cm-1": 85, "symmetry": "B1", "area_percent_of_strongest": 38, "kinetic_energy_and_motion": "Te 98%"}, {"frequency_cm-1": 87, "symmetry": "A2", "area_percent_of_strongest": "<1", "kinetic_energy_and_motion": "Te 99%"}, {"frequency_cm-1": 109, "symmetry": "A1", "area_percent_of_strongest": 21, "kinetic_energy_and_motion": "Te 84%"}, {"frequency_cm-1": 124, "symmetry": "A1", "area_percent_of_strongest": 88, "kinetic_energy_and_motion": "Te 84%"}, {"frequency_cm-1": 126, "symmetry": "B2", "area_percent_of_strongest": 8, "kinetic_energy_and_motion": "Te 88%"}, {"frequency_cm-1": 134, "symmetry": "B2", "area_percent_of_strongest": 6, "kinetic_energy_and_motion": "Te 95%"}, {"frequency_cm-1": 139, "symmetry": "B1", "area_percent_of_strongest": 9, "kinetic_energy_and_motion": "Y 71%, Te 29%"}, {"frequency_cm-1": 140, "symmetry": "A2", "area_percent_of_strongest": "<1", "kinetic_energy_and_motion": "Y 71%, Te 29%"}, {"frequency_cm-1": 158, "symmetry": "B2", "area_percent_of_strongest": 6, "kinetic_energy_and_motion": "Y 76%, Te 23%"}, {"frequency_cm-1": 160, "symmetry": "A1", "area_percent_of_strongest": 29, "kinetic_energy_and_motion": "Te 54%, Y 45%"}, {"frequency_cm-1": 182, "symmetry": "A1", "area_percent_of_strongest": 6, "kinetic_energy_and_motion": "Y 62%, Te 36%"}, {"frequency_cm-1": 184, "symmetry": "B2", "area_percent_of_strongest": 1, "kinetic_energy_and_motion": "Y 59%, Te 39%"}, {"frequency_cm-1": 252, "symmetry": "B1", "area_percent_of_strongest": "<1", "kinetic_energy_and_motion": "Al 84%, Te 16%; stretches Al–Te"}, {"frequency_cm-1": 254, "symmetry": "A2", "area_percent_of_strongest": 3, "kinetic_energy_and_motion": "Al 83%, Te 17%; stretches Al–Te"}, {"frequency_cm-1": 292, "symmetry": "B2", "area_percent_of_strongest": 2, "kinetic_energy_and_motion": "Al 84%; stretches Al–Te"}, {"frequency_cm-1": 301, "symmetry": "A1", "area_percent_of_strongest": 7, "kinetic_energy_and_motion": "Al 84%; stretches Al–Te"}, {"frequency_cm-1": 336, "symmetry": "A1", "area_percent_of_strongest": 14, "kinetic_energy_and_motion": "Al 90%; stretches Al–Te"}, {"frequency_cm-1": 339, "symmetry": "B2", "area_percent_of_strongest": "<1", "kinetic_energy_and_motion": "Al 89%; stretches Al–Te"}], "optical_modes_by_where_symmetry_allows_them": {"Raman": "5A2", "Raman and infrared": "9A1 + 4B1 + 9B2"}, "mean_electronic_permittivity": 6.66}, "structure": {"cell": {"a": 4.271, "b": 23.837, "c": 7.096}, "sites": [["Y", "4b", 0.25, 0.1685, 0], ["Al", "4b", 0.25, 0.3772, 0.0767], ["Te", "4b", 0.25, 0.0705, 0.7181], ["Te", "4b", 0.25, 0.2771, 0.24], ["Te", "4b", 0.25, 0.393, 0.7169]], "relaxed_in": "r²SCAN+rVV10", "starting_structure": "a calculated one from the Alexandria database"}, "ground_state": {"method": "r²SCAN+rVV10", "program": "dft", "energy_above_hull_meV_per_atom": 38, "magnetic_order": "none"}, "notes_on_the_results": {"notes": ["Its lines under 50 cm⁻¹ aren't counted among the strongest, in the shares or in the efficiencies. They lie close to the laser's own line, and their areas go nearly as the inverse square of an unsure frequency. As calculated, and in percent of the strongest line above 50 cm⁻¹, those areas are 10 at 26, under 1 at 34 and 63 at 50 cm⁻¹.", "The line at 124 cm⁻¹ is 88% as strong as the strongest, so a small error could make them change places.", "In the vibration at 82 cm⁻¹, with the largest move of an atom taken as 0.1 Å, the first-order changes of length include 0.00 to +0.09 Å for Y–Te (3.01 to 3.11 Å long, and changing most at 3.10).", "For the three strongest lines above 50 cm⁻¹, the sites with at least 15% of the kinetic energy are: Te1 (53%) and Y (33%) in the A1 line at 82 cm⁻¹; Te2 (32%), Te3 (29%) and Te1 (23%) in the A1 line at 124 cm⁻¹; Te2 (37%) and Te1 (37%) in the A1 line at 53 cm⁻¹. An element's sites are numbered in the structure's order.", "With a least direct gap of only 1.32 eV in r²SCAN+rVV10, the Raman strengths are rough, and in our test a gap of 1.2 eV gave ZnO the wrong strongest line. They grow fast as a gap narrows, so any error in the gap shows in them, and a laser of 2.33 eV that is near the real gap, or above it, gives other strengths, by resonance.", "Polar modes are given at their transverse frequencies, with only the Raman area that is scattered within about 15 cm⁻¹ of those. Their longitudinal and oblique waves scatter at other frequencies, up to 357 cm⁻¹, and are left out of the lines, the total and the shares.", "The remaining notes are on the crystal's structure and ground state.", "In a separate calculation of its elastic constants at 0 K, a strain lowered the structure's energy, so it came out mechanically unstable. These values are for it undistorted."]}, "run_times": {"this_property": ["r²SCAN+rVV10 finite-difference Γ-point phonons with their ground state (10 atoms, 60 k-points): 89 s on 16 vCPUs (AMD EPYC).", "r²SCAN DFPT permittivity and Born charges with their ground state (10 atoms, 60 k-points, 180-point k-mesh for the density and further k-points of its own for the field's response): 84 s on 16 vCPUs (AMD EPYC).", "r²SCAN DFPT Raman tensors and χ⁽²⁾ with their ground state (10 atoms, 32 k-points, 512-point k-mesh for the density and further k-points of its own for the field's response): 11 min on 16 vCPUs (Intel Xeon).", "Together these used 3.7 vCPU-hours."]}}